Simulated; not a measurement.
{"formula": "NaSbS2", "space_group": "C2/c", "property": "point defect", "of": {"defect": "interstitial H"}, "method": {"name": "HSE06 supercell at one k-point, with the atoms held where r²SCAN left them after a search in PBEsol, and corrected for its size", "program": "VASP 6.6.1, with our DFT code for the band gap and the permittivities, and pydefect 0.10.1 for the correction", "known_error": "Hydrogen's levels were 0.09 eV from measured ones on average in eight semiconductors."}, "notes": ["Charges from +1 to −1 were calculated, in a supercell of 48 atoms whose images lie 10.8 Å apart. There, at one mean-value k-point, away from Γ, VASP relaxed 13 defect structures with PBEsol, and then, with r²SCAN, the best at each charge that the defect held. A relaxation stops, often at its first step in the second functional, once it is predicted to gain under 4 meV more in the first or 8 meV in the second, and that gain is counted. One that runs out of steps may have up to 50 meV left. The size correction (after Kumagai and Oba) uses a static permittivity of 9 to 54 by axis.", "Only its likeliest places were calculated, so a lower one may have been missed. Only the nearest neighbours are listed, so longer bonds may be left out.", "The remaining notes are on the crystal's structure and ground state.", "The gap in r²SCAN is typically 20 to 30% too narrow, by our tests."], "caution": "Some of these results are doubtful; see the notes after them.", "structure": {"cell": {"a": 8.285, "b": 8.328, "c": 6.863, "beta": 124.58}, "sites": [["Na", "4e", 0, 0.1343, 0.25], ["Sb", "4e", 0, 0.6015, 0.25], ["S", "8f", 0.2213, 0.4114, 0.2407]], "relaxed_in": "r²SCAN", "starting_structure": "a measured one from the Crystallography Open Database"}, "values": {"host_band_gap_eV": 1.57, "stable_charges": null, "transition_levels": [{"charges": "+1/-1", "above_valence_band_eV": null, "below_conduction_band_eV": null}]}, "ground_state": {"method": "r²SCAN", "program": "our DFT code", "energy_above_hull_meV_per_atom": 0, "magnetic_order": "none"}, "notes_on_the_results": {"notes": ["VASP then ran HSE06 on two of the defect's structures and on the perfect cell, with the atoms held. Those are the states that were stable in r²SCAN or might become so, and the hybrid hasn't tested any other charge. The valence-band top is the perfect cell's highest level, moved by r²SCAN's step from its k-point to the true top, and the gap of 1.6 eV is HSE06's by our DFT code. These values leave out spin–orbit coupling, which narrows the ground state's gap by 0.05 eV.", "As the Fermi level rises through the gap, the defect's charge seems to go from +1 to −1. (+1/−1) isn't settled: at a charge of 0, its electron might trap itself in so polar a crystal, and no distortion that would trap it was calculated. Whatever that state's energy, the charges +1 and −1 cross 0.88 eV above the valence-band top and 0.70 eV below the conduction-band bottom, so the donor level is at least that deep. The charge of −1 may not be stable at all, since the state at a charge of 0 may lie lower.", "Counting from the valence-band top, the study from r²SCAN's energies, in the same gap, has (+1/−1) at 0.78 eV.", "At a charge of +1, it has 1 S at 1.35 Å. At a charge of −1, it has 1 Sb at 1.80 Å and 1 S at 1.98 Å.", "The remaining notes are on the crystal's structure and ground state.", "The crystal's relaxation began in space group P-1 with 8 atoms in the primitive cell, and ended within 0.03 Å of the higher symmetry of space group C2/c."]}, "run_times": {"this_property": ["Our DFT code, r²SCAN single point, 2 runs (8 atoms): 5 s (4×4×4 k-mesh) and 21 s (240 k-points) on 4 vCPUs (Intel Xeon 6975P-C).", "Our DFT code, r²SCAN single point with band energies, 2 runs (8 atoms): 7 s (100 k-points, bands at 4 k-points) and 15 s (4×4×4 k-mesh, bands at 198 k-points) on 4 vCPUs (Intel Xeon 6975P-C).", "Our DFT code, HSE06 single point with band energies (8 atoms, 100 k-points, bands at 2 k-points): 1.7 min on 16 vCPUs (AMD EPYC).", "Our DFT code, r²SCAN DFPT Γ-point phonons, permittivity and Born charges with their ground state (8 atoms, 150 k-points, 448-point k-mesh for the density and further k-points of its own for the field's response): 2.0 min on 16 vCPUs (AMD EPYC).", "pydefect, finite-size charge corrections, 15 runs: 2 to 3 s each on 4 vCPUs (AMD EPYC), summing to 34 s.", "Its runs, timed or not, include those on the perfect crystal, and the semilocal search for the defect's structures."]}}